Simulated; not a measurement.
{"title": "Dissociative adsorption, on bare Mo(110): WCl₅ dissociates at its bond to Cl", "sort": "dissociative adsorption", "process": "Steps of this sort occur in chemical vapour and atomic layer deposition. These molecules and this surface are one of many combinations that were calculated for comparison, and need not be a working process.", "equation": "WCl₅ → WCl₄* + Cl*", "notation": "A star marks what is bound to the surface.", "surface": "bare Mo(110)", "molecules": ["WCl₅, tungsten pentachloride"], "series": [{"series": "on several surfaces: WCl₅ dissociates at its bond to Cl", "what_changes": "the surface", "here": "bare Mo(110)"}, {"series": "on bare Mo(110): MCl₅ dissociates at its bond to Cl", "what_changes": "the central atom M", "here": "W"}, {"series": "on bare Mo(110): WCl₅ loses one Cl after another, the first as it arrives from the gas", "what_changes": "the number of ligands already lost", "here": 0}], "method": {"slab": "The slab was cut from the bulk crystal, with 4 atomic layers. The lowest 2 are held at the bulk's places. The cell has r²SCAN+rVV10's own lattice constants. For this record DFT relaxed all but the 32 held atoms of the slab's 64 (Mo₆₄), in a periodic cell of 10.89 by 10.89 Å at 109° (1.12 nm²) that is 27.5 Å high.", "dft": "Plane-wave PAW DFT in our DFT code, with a cutoff of 510 eV (around which the plane waves fade out), a 3×3 mesh of k-points centred on Γ, Gaussian smearing of 0.2 eV and a dipole correction. Each gas is one molecule in a box, at the same cutoff. Structures were converged on r²SCAN+rVV10's own forces, to 0.03 eV/Å unless a doubt says otherwise, by our optimiser, in which a learned potential only chooses the next point. Each energy is then a single point with a search for lower electronic states, magnetic ones included. The values in rev-vdW-DF2 and RPBE are such single points on r²SCAN+rVV10's structures, and not those methods' own minima or saddles. RPBE has no dispersion term, so can put a state that dispersion binds, as it does a large adsorbed molecule, far too high.", "search": "Paths were searched with the potential PET-MAD (PET-MAD-S 1.6, learned from r²SCAN without spin), with D3(BJ) added. From 6 choices of reacting atoms it relaxed 200 poses with the bonds half made, tried to climb from 36 of them to saddles, and drove the bonds from 20 other starts, and found 15 paths, repeats included. The choices were of these sorts: over one Mo atom; with the molecule's W brought to a Mo atom bonded to ten Mo, and its Cl to a Mo atom bonded to ten Mo; with only the ligand brought to a Mo atom bonded to ten Mo. A second learned potential made 176 further searches for saddles and relaxed 200 poses of the adsorbed gas. One of the lowest paths was then tried in DFT. A lower path, or another reaction altogether, may exist. Any barrier between the gas and the path's start wasn't searched for in DFT.", "zero_point_terms": "They are harmonic, from the vibrations of 7 atoms at and around the reacting bonds, with all the others held. Each is for r²SCAN+rVV10's own states, and needn't suit a method whose value is between others.", "warnings": "The optimiser's points go through the program's interface for dynamics, which can warn of a trajectory's energy whenever the search jumps to an unrelated structure. A real change of electronic state at a given structure shows against its single point, and is then listed as a doubt."}, "known_errors": ["This sort of step missed our check against measurements. Against 10 barriers from the gas to the dissociation of H₂, CH₄ and NH₃ on elemental metals, derived from experiments, r²SCAN+rVV10 was off by 0.34 eV on average (55% of their mean size), and too low in 9. Of 24 differences over 0.3 eV between those cases, r²SCAN+rVV10 had the right sign in 24, and was off by 0.26 eV (35%) on average. Most of the references are for a rigid face, where ours relaxes. That of H₂ on Ru is on the way in from the gas, where ours is a later saddle. No precursor was checked.", "In 97 random steps of this kind, searched with one potential, a second search with twice the tries found a path more than 0.1 eV lower, or one with no barrier, in 16, where barriers averaged 0.9 eV. Three slower ones hadn't ended, and neither search can find a mechanism that wasn't among its routes.", "On our structures, mostly of non-metals, VASP's single points repeated 133 of r²SCAN+rVV10's barriers to 0.008 eV on average (1% of their mean size), and 159 reaction energies to 0.012 eV (1%). A finer k-mesh moved such values by under 0.01 eV on average (under 1%), and by 0.17 eV at most.", "Energies are electronic ones, extrapolated to no smearing, with no zero-point, thermal or entropy terms and no spin–orbit coupling. They hold for this slab and coverage, and the slab's size wasn't varied for this case."], "reacting_bonds": {"site_and_mechanism": "with only the ligand brought to a Mo atom bonded to ten Mo", "bonds_to_break": ["W65–Cl67"], "pairs_that_the_search_drew_together": ["Cl67–Mo52"]}, "outcome": "No barrier was found along this path. DFT followed it downhill to the reacted state. It starts 0.33 eV below the reactants apart, with the gas's nearest atom 4.0 Å from one of the surface's.", "values": [{"quantity": "barrier from the path's start to its end", "definition": "No saddle was found, in r²SCAN+rVV10. The other methods didn't test that.", "eV": {"r²SCAN+rVV10": 0.0}}, {"quantity": "reaction energy", "definition": "The energy of the path's end less that of the reactants apart. It's negative where the step releases energy. The product is the minimum in which this path ends, and may not be the lowest.", "eV": {"r²SCAN+rVV10": -6.49, "rev-vdW-DF2": -6.04, "RPBE": -3.9}, "agreement": "The slab's 2 methods with dispersion agree on the sign, and span 0.45 eV, or 7% of r²SCAN+rVV10's value. RPBE, without dispersion, has the same sign as r²SCAN+rVV10.", "zero_point_term_to_add_eV": {"r²SCAN+rVV10": 0.0}}, {"quantity": "reaction energy to the lowest product found", "definition": "The same equation's energy, to the lowest product of a separate search over sites and conformers, which a learned potential proposed and DFT relaxed. No path to that product was calculated. This case's series take this value. Its route or site, before it relaxed: with the molecule's W brought to a Mo atom bonded to ten Mo, and its Cl to a Mo atom bonded to ten Mo. In it W65 is bonded to Cl68, Cl67, Mo53, Mo56, Cl70, Cl69, Mo57 and Mo52; Cl66 is bonded to Mo61, Mo64 and Mo49.", "eV": {"r²SCAN+rVV10": -7.39, "rev-vdW-DF2": -6.89, "RPBE": -4.56}, "agreement": "The slab's 2 methods with dispersion agree on the sign, and span 0.50 eV, or 7% of r²SCAN+rVV10's value. RPBE, without dispersion, has the same sign as r²SCAN+rVV10."}], "states": {"about": "All of these are r²SCAN+rVV10's, unless a key names another method. An atom's number is its place in the cell, and a bonded neighbour is any atom within about 1.3 times the sum of the covalent radii, which at a saddle can be a mere contact. Energies count from the surface before the step, with any arriving gas far away. Atoms' moments are Hirshfeld's. Where a molecule has no bound empty level, its LUMO is a state of its box. A d band's centre is taken from 10 eV below the Fermi level to 5 eV above. The dipole is the whole cell's, and is positive where its positive end is on top.", "in_order": [{"state": "the surface before the step", "is": "a minimum", "bonded_neighbours_Å": {"Mo52": "10 Mo at 2.65 to 3.14"}, "bader_charges_e": {"Mo52": -0.07}, "work_function_eV": 4.74, "d_band_centres_from_the_fermi_level_eV": {"Mo52": -0.34}, "dipole_e_Å": 0.08}, {"state": "the arriving gas", "is": "a molecule of WCl₅", "lengths_Å": {"W65–Cl67": 2.24}, "bonded_neighbours_Å": {"W65": "Cl70 2.23, Cl69 2.23, Cl67 2.24, Cl68 2.31, Cl66 2.31", "Cl67": "W65 2.24"}, "bader_charges_e": {"W65": 2.25, "Cl67": -0.43}, "moments_muB": {"molecule": 1.0, "W65": 0.74}, "homo_lumo_gap_eV": {"r²SCAN+rVV10": 0.53}}, {"state": "the path's start", "is": "no minimum, but the point from which DFT's free relaxation began, as the potential's search placed it", "energy_eV": -0.33, "lengths_Å": {"W65–Cl67": 2.27, "Cl67–Mo52": 3.98}}, {"state": "the path's end", "is": "a minimum", "energy_eV": -6.49, "lengths_Å": {"W65–Cl67": 3.54, "Cl67–Mo52": 2.56}, "bonded_neighbours_Å": {"Mo52": "Cl67 2.56, W65 2.66, 10 Mo at 2.71 to 3.18", "W65": "Cl69 2.32, Cl70 2.45, Cl66 2.55, Cl68 2.55, Mo52 2.66, Mo56 2.69, Mo51 2.69, Mo55 3.21", "Cl67": "Mo64 2.50, Mo49 2.50, Mo52 2.56"}, "bader_charges_e": {"Mo52": 0.23, "W65": 1.09, "Cl67": -0.62, "sum over the atoms from the gas": -1.91}, "moments_muB": {"cell": 0.55, "Mo52": -0.08, "W65": 0.5, "Cl67": 0.0}, "work_function_eV": 5.0, "dipole_e_Å": -0.11, "other_bonds_since_the_reactants": "Mo49–Cl67, Mo51–W65, Mo51–Cl66, Mo52–W65, Mo53–Cl68, Mo55–W65, Mo55–Cl70, Mo56–W65 and 3 more formed"}]}, "structures": {"about": "Positions in Å of the reacting groups and the atoms that hold them, with the vacuum along +z. The slab is periodic in its plane, so two bonded atoms may be printed a cell apart. The minima and saddles are r²SCAN+rVV10's.", "the path's start": "Mo49 3.63 5.14 12.59; Mo51 5.45 0.00 12.59; Mo52 4.54 2.57 12.60; Mo53 6.35 5.14 12.59; Mo55 8.17 0.00 12.59; Mo56 7.26 2.56 12.59; Mo63 2.72 0.00 12.59; Mo64 1.81 2.57 12.59; W65 3.93 2.95 18.78; Cl66 2.18 1.42 18.75; Cl67 3.91 2.94 16.51; Cl68 5.67 4.47 18.73; Cl69 2.65 4.41 19.86; Cl70 5.21 1.48 19.85", "the path's end": "Mo49 3.62 5.15 12.62; Mo51 5.43 -0.06 12.59; Mo52 4.59 2.53 12.67; Mo53 6.33 5.15 12.64; Mo55 8.12 0.04 12.76; Mo56 7.31 2.60 12.58; Mo63 2.70 0.02 12.65; Mo64 1.79 2.57 12.62; W65 6.02 1.53 14.68; Cl66 4.27 -0.33 14.80; Cl67 3.13 3.56 14.49; Cl68 7.19 3.79 14.79; Cl69 5.18 2.13 16.77; Cl70 7.96 0.14 15.22"}, "run_times": ["search for the step's paths with the learned potential PET-MAD and D3(BJ) (70 atoms): 1,072 s on 16 vCPUs (AMD EPYC).", "first guesses at the step's saddles with the learned potential PET-MAD and D3(BJ) (70 atoms): 175 s on 16 vCPUs (AMD EPYC).", "searches for saddles and their ends with a learned potential, and not DFT, 3 runs (70 atoms): 33 to 96 s each on one shared H100.", "turning groups about their bonds, with no energies: 2 s on 4 vCPUs (AMD EPYC).", "relaxations with a learned potential, and not DFT, 2 runs (70 atoms): 26 to 46 s each on one shared H100.", "checks of the proposed structures with the learned potential PET-MAD and D3(BJ), 2 runs (70 atoms): 23 to 87 s each on 8 vCPUs (Intel Xeon).", "r²SCAN+rVV10 relaxation in our DFT code, with the learned potential PET-MAD choosing the steps (64 atoms): 112 s on 16 vCPUs (AMD EPYC).", "r²SCAN+rVV10 single point in our DFT code, with a search for lower electronic states (64 atoms): 609 s on 16 vCPUs (AMD EPYC).", "r²SCAN+rVV10 relaxation of a molecule in our DFT code, with the learned potential PET-MAD choosing the steps (6 atoms): 114 s on 8 vCPUs (AMD EPYC).", "r²SCAN+rVV10 single point of a molecule in our DFT code, with a search for lower electronic states (6 atoms): 55 s on 8 vCPUs (AMD EPYC).", "r²SCAN+rVV10 search for saddles and their ends in our DFT code, with the learned potential PET-MAD choosing the steps (70 atoms): 1,564 s on 32 vCPUs (AMD EPYC).", "r²SCAN+rVV10 single point in our DFT code, with a search for lower electronic states, 9 runs (70 atoms): 217 to 480 s each on 32 vCPUs (AMD EPYC, Intel Xeon).", "r²SCAN+rVV10 relaxation in our DFT code, with the learned potential PET-MAD choosing the steps, 7 runs (70 atoms): 332 to 943 s each on 32 vCPUs (AMD EPYC).", "search for the lowest product with the learned potential PET-MAD and D3(BJ) (70 atoms): 150 s on 16 vCPUs (Intel Xeon).", "rev-vdW-DF2 single point in our DFT code, with a search for lower electronic states, 2 runs (64 to 70 atoms): 363 to 504 s each on 16 vCPUs (AMD EPYC, Intel Xeon).", "RPBE single point in our DFT code, with a search for lower electronic states, 2 runs (64 to 70 atoms): 358 to 405 s each on 16 vCPUs (AMD EPYC).", "rev-vdW-DF2 single point of a molecule in our DFT code, with a search for lower electronic states (6 atoms): 60 s on 8 vCPUs (AMD EPYC).", "RPBE single point of a molecule in our DFT code, with a search for lower electronic states (6 atoms): 35 s on 8 vCPUs (AMD EPYC).", "rev-vdW-DF2 single point in our DFT code, with a search for lower electronic states (70 atoms): 188 s on 32 vCPUs (AMD EPYC).", "RPBE single point in our DFT code, with a search for lower electronic states (70 atoms): 205 s on 32 vCPUs (AMD EPYC).", "r²SCAN+rVV10 force constants by finite differences in our DFT code (70 atoms): 2,045 s on 32 vCPUs (AMD EPYC).", "r²SCAN+rVV10 force constants by finite differences in our DFT code (6 atoms): 316 s on 8 vCPUs (AMD EPYC).", "r²SCAN+rVV10 force constants by finite differences in our DFT code (64 atoms): 215 s on 16 vCPUs (AMD EPYC)."]}